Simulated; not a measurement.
{"series": "Guests making the same hops into vacancies of amorphous TaB₂, in which only the guest changes", "guest": "Li", "host": "amorphous TaB₂", "what": "One Li atom on a site of Ta, hopping into a vacancy of that site's element beside it. A real glass needn't diffuse by vacancies, which can close up, above all when it's warm.", "method": "Plane-wave PAW DFT in our DFT code, in neutral cells at the host's own lattice, with a Gaussian smearing of 0.1 eV and no vibrational terms. r²SCAN relaxed the atoms to about 0.025 eV/Å, and ran climbing-image elastic bands to 0.06, at the one k-point (¼, ¼, ¼) and without the program's default test that a top has only one unstable direction. Its energies are single points with a search for lower electronic states, on a shifted 2×2×2 mesh, with a smooth cutoff centred on 510 eV, and are extrapolated to no smearing. PBEsol and RPBE have the same structures, scaled to the host's volume in that functional, with no relaxation or search of their own, so a very low barrier can come out negative. They start from r²SCAN's state, or for a foreign guest from V to Ni afresh, with a moment on it.", "search": "The learned potential PET-MAD-S 1.6 tried 24 random vacancies, each with up to three of its nearest like atoms. 24 stayed open at both ends of a hop with a barrier, and each took its easiest such hop. r²SCAN ran 12 of them for the host's own atom, and these are among those that it confirmed. So they aren't a fair sample of all its sites, and probably favour that atom over a guest. A guest starts from that atom's band. The potential also relaxed three bowed paths for it, and r²SCAN ran the lowest that went another way, if that was about as low. Other neighbours' hops, and the vacancy's way back round the guest, weren't tried.", "definitions": "The substitution energy is that of exchanging a host atom for the guest, with both elements as reservoirs. It and the binding count from any lower state to which the host relaxed once its atom was put back (host_settled_by_eV). A vacancy's formation energy is against its own element too. The binding is positive where the guest makes the vacancy cheaper to form. The barrier is the path's top over its start. The activation over the host's own atom is the guest's barrier, less that atom's on the same hop and less the binding. An element's reference is its crystal, relaxed in each functional: body-centred cubic Li; body-centred cubic Ta. A rate is (kT/h) exp(−barrier/kT), with that prefactor assumed, for a guest that is already at the start. It ignores the hop back, and so is no rate of diffusion. Neighbours lie within 0.45 Å of the sum of the two covalent radii. Charges and volumes are Bader's, and are null where the program warned of unstable basins at or beside the guest, and for Be, whose charges proved erratic. Moments are Hirshfeld's, and in a host that is otherwise no magnet a small one on the cell alone may be an artefact. atoms_near lists those within 3.6 Å of the guest, by their x, y and z from it in Å. band is at the one k-point, and gives each image's distance of the guest from its start in Å, and its energy in eV. Of the other bands, an unfinished one was usually stopped as too high, so its top is no saddle, and one to no well ends under 0.05 eV below its top. band's_warnings are the program's own codes. estimated_change_at_a_relaxed_volume_eV comes from the pressures and the bulk modulus, and isn't included in any value.", "lab_check": "This sort of host hasn't been checked. In metallic glasses, changes between guests in the main method's mean activation over the host's own atom missed those in measured activation energies of diffusion by 105% of their size.", "known_errors": "Sites differ, and one guest's barriers in one host scatter by a median 60% of their mean. A missed path leaves a barrier too high. Twice as many bowed paths from another seed moved 48 barriers by a mean of 0.000 eV (0.0% of their mean size). Going from the one k-point to the mesh moved 1309 barriers of voids and vacancies by a mean of 0.05 eV (5% of their mean size), and a 3×3×3 mesh then moved 16 voids' barriers by a mean of 0.02 eV (1% of their mean size). VASP's r²SCAN, on the same structures, differed from 23 barriers by a mean of 0.005 eV (0.5% of their mean size). The test of a top's order left 13 voids' barriers unchanged, 12 of them in metallic glasses. Three more, in trial cells of nitrides, gave no comparison, as the repeat found a lower start. No larger cell was tried.", "the_host": {"cells": "3 periodic cells with no surface, chosen from four or five for a low energy and no strong Bragg peak, though so small a cell can be partly ordered or demixed. Learned potentials quenched them from the melt (NEP89, under 1 GPa, at about 40 K/ps). The learned PET-MAD-S 1.6 annealed each briefly and kept whichever of 520 or more local disturbances, swaps of unlike atoms among them, lowered it, and r²SCAN relaxed it to about zero stress. Such a glass can still settle further, and a deposited film can be more porous, less pure or crystalline.", "atoms_in_a_cell": {"B": 80, "Ta": 40}, "in_r²SCAN_without_spin": {"density_g_cm3": 11.28, "one_cell's_rough_bulk_modulus_GPa": 250, "states_at_the_Fermi_level_per_eV_and_atom": 0.24, "mean_Bader_charges_e": {"B": -0.72, "Ta": 1.44}}}, "over_the_hops": {"on_Ta_sites": {"substitution_energy_eV": {"count": 4, "mean": {"r²SCAN": 0.83, "PBEsol": 1.12, "RPBE": 0.87}, "r²SCAN's_range": [0.51, 1.12], "r²SCAN's_standard_error": 0.14, "methods'_agreement_beyond_0.05_eV": {"on_each_member's_sign": {"agree": 4, "disagree": 0}, "on_each_pair's_order": {"agree": 6, "disagree": 0}}}, "binding_to_the_vacancy_eV": {"count": 3, "mean": {"r²SCAN": -0.1, "PBEsol": -0.11, "RPBE": -0.09}, "r²SCAN's_range": [-0.18, -0.01], "r²SCAN's_standard_error": 0.05, "methods'_agreement_beyond_0.05_eV": {"on_each_member's_sign": {"agree": 2, "disagree": 0, "too_close_to_tell": 1}, "on_each_pair's_order": {"agree": 2, "disagree": 0, "too_close_to_tell": 1}}}, "barrier_eV": {"count": 3, "mean": {"r²SCAN": 0.41, "PBEsol": 0.41, "RPBE": 0.39}, "r²SCAN's_range": [0.28, 0.53], "r²SCAN's_standard_error": 0.07, "methods'_agreement_beyond_0.05_eV": {"on_each_member's_sign": {"agree": 3, "disagree": 0}, "on_each_pair's_order": {"agree": 2, "disagree": 0, "too_close_to_tell": 1}}}, "activation_over_the_host's_own_atom_eV": {"count": 3, "mean": {"r²SCAN": -1.66, "PBEsol": -1.78, "RPBE": -1.63}, "r²SCAN's_range": [-1.76, -1.61], "r²SCAN's_standard_error": 0.05, "methods'_agreement_beyond_0.05_eV": {"on_each_member's_sign": {"agree": 3, "disagree": 0}, "on_each_pair's_order": {"agree": 2, "disagree": 0, "too_close_to_tell": 1}}}}}, "hops": [{"hop": 1, "cell": 1, "between_sites_of": "Ta", "barrier_eV": {"r²SCAN": 0.28, "PBEsol": 0.34, "RPBE": 0.27}, "end_over_start_eV": {"r²SCAN": -0.05, "PBEsol": 0.0, "RPBE": -0.03}, "substitution_energy_eV": {"r²SCAN": 1.12, "PBEsol": 1.45, "RPBE": 1.13}, "binding_to_the_vacancy_eV": {"r²SCAN": -0.01, "PBEsol": -0.03, "RPBE": -0.01}, "activation_over_the_host's_own_atom_eV": {"r²SCAN": -1.61, "PBEsol": -1.78, "RPBE": -1.57}, "barrier_of_the_host's_own_atom_eV": {"r²SCAN": 1.9, "PBEsol": 2.16, "RPBE": 1.85}, "vacancy's_formation_energy_with_no_guest_eV": {"r²SCAN": 2.58, "PBEsol": 2.84, "RPBE": 2.42}, "log10_of_the_hop's_rate_per_s": {"100 °C": {"r²SCAN": 9.1, "PBEsol": 8.3, "RPBE": 9.2, "spread": 0.9}, "400 °C": {"r²SCAN": 11.0, "PBEsol": 10.6, "RPBE": 11.1, "spread": 0.5}}, "in_r²SCAN": {"with_no_vacancy": {"distance_from_the_site_Å": 0.1, "neighbours": {"B": {"count": 5, "shortest_Å": 2.3, "mean_Å": 2.41}, "Ta": {"count": 7, "shortest_Å": 2.92, "mean_Å": 3.05}}, "charge_e": 0.87, "volume_Å³": 3.1, "moment_μB": 0.0}, "at_the_start": {"neighbours": {"B": {"count": 5, "shortest_Å": 2.36, "mean_Å": 2.4}, "Ta": {"count": 6, "shortest_Å": 2.89, "mean_Å": 3.09}}, "charge_e": 0.87, "volume_Å³": 3.2, "moment_μB": 0.0, "atoms_near": "B 1.33 -1.19 1.55; B -0.36 -1.42 1.88; B -1.29 -1.93 0.57; B 1.40 1.96 0.17; B 1.99 -1.40 0.01; B -0.08 2.43 0.92; B -1.74 2.04 0.50; B 1.32 -1.88 -1.51; B -2.50 -1.22 -0.45; B 0.24 0.67 -2.78; Ta -0.43 2.48 -1.42; Ta -0.89 -1.91 -2.07; Ta 0.50 0.64 2.89; B 1.14 -0.77 -2.80; Ta 2.99 0.44 0.94; Ta -2.68 0.70 -1.67; Ta 2.32 1.42 -1.85; Ta 0.61 -3.39 0.57"}, "at_the_top": {"neighbours": {"B": {"count": 6, "shortest_Å": 2.1, "mean_Å": 2.3}, "Ta": {"count": 3, "shortest_Å": 2.84, "mean_Å": 2.96}}, "charge_e": 0.86, "volume_Å³": 3.2, "moment_μB": 0.0, "atoms_near": "B -0.56 2.01 -0.21; B -0.08 -2.17 -0.11; B 0.86 -1.65 1.21; B -1.32 -1.47 -1.16; B -2.16 1.23 -0.13; B 1.13 2.27 0.22; Ta -1.51 0.50 -2.35; Ta 1.76 0.39 2.23; B -1.79 -2.30 0.26; B 2.52 -1.38 0.84; B 0.15 -1.37 2.76; B 2.60 1.72 -0.47; Ta 0.83 2.20 -2.11; B -1.79 2.63 -1.17; Ta 0.32 -2.08 -2.73; Ta -1.82 2.58 1.70"}, "moving_most_across_the_top": "the guest", "at_the_end": {"neighbours": {"B": {"count": 8, "shortest_Å": 2.28, "mean_Å": 2.38}, "Ta": {"count": 4, "shortest_Å": 2.98, "mean_Å": 3.07}}, "charge_e": 0.87, "volume_Å³": 3.1, "moment_μB": 0.0}, "jump_Å": 2.77, "neighbours_left_behind": 8, "other_atoms_that_moved_over_1_Å": [], "band": [[0.0, 0.0], [0.4, 0.06], [0.7, 0.15], [1.1, 0.26], [1.4, 0.28], [1.9, 0.22], [2.3, 0.06], [2.8, -0.06]], "moved_with_spin": false, "rise_in_the_cell's_pressure_from_start_to_top_GPa": 0.48, "estimated_change_at_a_relaxed_volume_eV": {"barrier": 0.01}}}, {"hop": 2, "cell": 1, "between_sites_of": "Ta", "barrier_eV": {"r²SCAN": 0.53, "PBEsol": 0.52, "RPBE": 0.51}, "end_over_start_eV": {"r²SCAN": 0.35, "PBEsol": 0.28, "RPBE": 0.32}, "substitution_energy_eV": {"r²SCAN": 0.68, "PBEsol": 1.03, "RPBE": 0.74}, "binding_to_the_vacancy_eV": {"r²SCAN": -0.11, "PBEsol": -0.08, "RPBE": -0.1}, "activation_over_the_host's_own_atom_eV": {"r²SCAN": -1.76, "PBEsol": -1.88, "RPBE": -1.72}, "barrier_of_the_host's_own_atom_eV": {"r²SCAN": 2.4, "PBEsol": 2.49, "RPBE": 2.32}, "vacancy's_formation_energy_with_no_guest_eV": {"r²SCAN": 2.21, "PBEsol": 2.64, "RPBE": 2.1}, "log10_of_the_hop's_rate_per_s": {"100 °C": {"r²SCAN": 5.7, "PBEsol": 5.8, "RPBE": 6.0, "spread": 0.3}, "400 °C": {"r²SCAN": 9.2, "PBEsol": 9.2, "RPBE": 9.3, "spread": 0.1}}, "in_r²SCAN": {"with_no_vacancy": {"distance_from_the_site_Å": 0.2, "neighbours": {"B": {"count": 7, "shortest_Å": 2.24, "mean_Å": 2.35}, "Ta": {"count": 5, "shortest_Å": 2.88, "mean_Å": 3.03}}, "charge_e": 0.87, "volume_Å³": 2.9, "moment_μB": 0.0}, "at_the_start": {"neighbours": {"B": {"count": 8, "shortest_Å": 2.3, "mean_Å": 2.39}, "Ta": {"count": 4, "shortest_Å": 2.97, "mean_Å": 3.09}}, "charge_e": 0.87, "volume_Å³": 3.0, "moment_μB": 0.0, "atoms_near": "B 1.21 1.90 0.43; B -2.28 0.33 -0.03; B 1.15 0.99 1.76; B 0.03 -2.08 -1.07; B 1.62 -1.38 -1.12; B 0.49 -0.38 2.33; B 0.42 2.25 -0.94; B -2.03 -0.77 1.27; B -0.64 -1.64 1.89; B 1.04 1.34 -2.21; B 2.28 0.12 -1.84; Ta -1.52 1.67 -1.92; B -1.26 -0.30 2.71; Ta 1.40 -2.37 1.25; B 2.67 1.10 0.92; Ta -2.12 -1.48 -1.84; Ta 0.37 -0.69 -3.10; B -2.68 1.95 0.20; Ta -1.70 -3.06 0.44"}, "at_the_top": {"neighbours": {"B": {"count": 8, "shortest_Å": 2.02, "mean_Å": 2.26}, "Ta": {"count": 3, "shortest_Å": 2.87, "mean_Å": 3.05}}, "charge_e": 0.86, "volume_Å³": 3.0, "moment_μB": 0.0, "atoms_near": "B -1.80 -0.58 -0.73; B 1.78 0.12 1.09; B 1.84 1.04 -0.24; B -1.50 -1.64 0.60; B 0.97 1.39 -1.58; B 1.06 -1.23 1.67; B -0.70 -1.15 2.03; B -2.20 1.05 -0.51; B -0.08 -2.49 1.22; Ta -0.95 0.81 -2.59; Ta 0.35 0.65 2.95; B 1.49 2.70 -0.69; B -1.20 2.15 2.08; Ta -2.57 0.20 1.94; B 3.27 0.26 0.26; B 1.61 0.49 -2.87; B 0.58 -2.91 -1.70; B 2.16 -2.21 -1.77; B -2.11 2.44 -1.52"}, "moving_most_across_the_top": "the guest", "at_the_end": {"neighbours": {"B": {"count": 7, "shortest_Å": 2.21, "mean_Å": 2.36}, "Ta": {"count": 5, "shortest_Å": 2.88, "mean_Å": 3.07}}, "charge_e": 0.87, "volume_Å³": 3.0, "moment_μB": 0.0}, "jump_Å": 2.38, "neighbours_left_behind": 7, "other_atoms_that_moved_over_1_Å": [], "band": [[0.0, 0.0], [0.4, 0.14], [0.9, 0.44], [1.2, 0.52], [1.4, 0.51], [1.8, 0.4], [2.1, 0.35], [2.4, 0.34]], "moved_with_spin": false, "rise_in_the_cell's_pressure_from_start_to_top_GPa": 0.18, "estimated_change_at_a_relaxed_volume_eV": {"barrier": 0.01}}}, {"hop": 3, "cell": 2, "between_sites_of": "Ta", "barrier_eV": {"r²SCAN": 0.41, "PBEsol": 0.37, "RPBE": 0.37}, "end_over_start_eV": {"r²SCAN": -0.12, "PBEsol": -0.17, "RPBE": -0.13}, "substitution_energy_eV": {"r²SCAN": 0.51, "PBEsol": 0.81, "RPBE": 0.57}, "binding_to_the_vacancy_eV": {"r²SCAN": -0.18, "PBEsol": -0.21, "RPBE": -0.16}, "activation_over_the_host's_own_atom_eV": {"r²SCAN": -1.61, "PBEsol": -1.69, "RPBE": -1.61}, "barrier_of_the_host's_own_atom_eV": {"r²SCAN": 2.2, "PBEsol": 2.27, "RPBE": 2.14}, "vacancy's_formation_energy_with_no_guest_eV": {"r²SCAN": 2.17, "PBEsol": 2.62, "RPBE": 2.06}, "log10_of_the_hop's_rate_per_s": {"100 °C": {"r²SCAN": 7.3, "PBEsol": 7.9, "RPBE": 7.9, "spread": 0.6}, "400 °C": {"r²SCAN": 10.1, "PBEsol": 10.4, "RPBE": 10.4, "spread": 0.3}}, "in_r²SCAN": {"with_no_vacancy": {"distance_from_the_site_Å": 0.1, "neighbours": {"B": {"count": 8, "shortest_Å": 2.1, "mean_Å": 2.36}, "Ta": {"count": 6, "shortest_Å": 2.82, "mean_Å": 3.06}}, "charge_e": 0.86, "volume_Å³": 2.9, "moment_μB": 0.0}, "at_the_start": {"neighbours": {"B": {"count": 8, "shortest_Å": 2.17, "mean_Å": 2.36}, "Ta": {"count": 4, "shortest_Å": 2.82, "mean_Å": 3.03}}, "charge_e": 0.86, "volume_Å³": 3.0, "moment_μB": 0.0, "atoms_near": "B -0.37 1.05 1.86; B -1.70 -0.26 -1.49; B -1.01 -0.65 1.98; B 2.02 0.14 -1.16; B 1.32 1.37 1.37; B -0.21 -2.00 1.35; B 1.02 1.45 -1.78; B 2.41 0.28 0.63; Ta 0.44 -0.73 -2.68; B -1.52 2.20 1.21; Ta 1.43 -0.60 2.54; Ta -2.27 -1.99 0.43; B 0.34 2.92 -0.92; B -1.50 -1.91 -1.91; Ta -1.23 1.95 -2.31; B -2.97 0.78 -1.22; B 2.41 -1.32 -1.97; Ta -3.01 0.63 1.60; B -1.27 3.22 -0.19; B 3.17 -1.14 1.13; B 0.76 1.60 3.08; B -0.18 -3.09 -1.79"}, "at_the_top": {"neighbours": {"B": {"count": 3, "shortest_Å": 2.04, "mean_Å": 2.24}, "Ta": {"count": 3, "shortest_Å": 2.59, "mean_Å": 2.84}}, "charge_e": 0.86, "volume_Å³": 3.2, "moment_μB": 0.0, "atoms_near": "B -0.78 -0.94 1.64; B 1.53 1.27 -1.00; B 1.88 1.37 0.77; Ta -0.06 0.42 -2.56; B -0.66 -1.96 -1.63; B -2.15 0.86 -1.28; B -1.53 0.47 2.17; B -1.97 -0.77 -1.69; B 1.97 -0.15 -1.92; Ta 0.91 0.52 2.72; B 2.65 -0.04 1.29; B 0.47 -1.86 2.27; B 0.80 2.47 1.52; Ta -2.80 -0.88 0.65; B -0.90 2.14 1.97; B 0.52 2.58 -1.61; B 2.04 -1.48 1.90; B 3.02 -1.52 0.42; Ta -1.10 -3.13 0.90; B 0.27 -3.35 -1.06; B 2.97 -1.50 -1.32"}, "moving_most_across_the_top": "the guest", "at_the_end": {"neighbours": {"B": {"count": 10, "shortest_Å": 2.28, "mean_Å": 2.44}, "Ta": {"count": 6, "shortest_Å": 2.92, "mean_Å": 3.17}}, "charge_e": 0.87, "volume_Å³": 3.1, "moment_μB": 0.0}, "jump_Å": 2.55, "neighbours_left_behind": 8, "other_atoms_that_moved_over_1_Å": [], "band": [[0.0, 0.0], [0.2, 0.04], [0.6, 0.18], [0.9, 0.37], [1.2, 0.42], [1.6, 0.35], [2.1, 0.07], [2.5, -0.05]], "moved_with_spin": false, "rise_in_the_cell's_pressure_from_start_to_top_GPa": 0.05, "estimated_change_at_a_relaxed_volume_eV": {"barrier": 0.0}}}, {"hop": 4, "cell": 3, "between_sites_of": "Ta", "no_barrier": "The guest hardly rests at its start, as its path rises by under 0.05 eV, on the band or in the single points.", "no_binding": "The guest's places with and without the vacancy are 1.2 Å apart, so the difference between two sites might count as binding.", "doubts": ["At the start, the guest lies over 1 Å from its place in the hop of the host's own atom."], "substitution_energy_eV": {"r²SCAN": 1.02, "PBEsol": 1.2, "RPBE": 1.04}, "barrier_of_the_host's_own_atom_eV": {"r²SCAN": 1.09, "PBEsol": 0.97, "RPBE": 1.02}, "vacancy's_formation_energy_with_no_guest_eV": {"r²SCAN": 2.67, "PBEsol": 2.96, "RPBE": 2.54}, "in_r²SCAN": {"with_no_vacancy": {"distance_from_the_site_Å": 0.2, "neighbours": {"B": {"count": 8, "shortest_Å": 2.11, "mean_Å": 2.26}, "Ta": {"count": 6, "shortest_Å": 2.83, "mean_Å": 3.07}}, "charge_e": 0.85, "volume_Å³": 2.7, "moment_μB": 0.0}, "at_the_start": {"neighbours": {"B": {"count": 7, "shortest_Å": 2.2, "mean_Å": 2.36}, "Ta": {"count": 4, "shortest_Å": 2.98, "mean_Å": 3.07}}, "charge_e": 0.87, "volume_Å³": 3.1, "moment_μB": 0.0, "atoms_near": "B -1.37 1.26 -1.16; B -0.27 0.41 2.15; B 1.67 -1.39 -0.56; B -2.25 -0.08 -0.85; B 0.37 -1.72 -1.65; B -1.29 -1.84 -1.10; B -1.75 -0.30 1.85; B 2.59 0.19 -0.18; B -0.11 1.67 -2.17; B 1.24 1.33 2.09; Ta 2.03 -0.88 2.00; Ta 1.87 0.08 -2.40; Ta -2.48 1.66 0.87; Ta -1.18 -0.32 -2.87; B -2.02 -2.68 0.17; B -2.28 -1.89 1.64; B 1.26 2.90 1.38; B 2.70 1.90 -1.07; Ta 0.29 -3.53 -0.18"}}}], "run_times": ["r²SCAN relaxations and elastic bands in our DFT code, for a hop into a vacancy, 4 runs (119 atoms): 23 to 34 s each on one H200.", "searches for lower electronic states, and single points in r²SCAN, PBEsol and RPBE, in our DFT code, 7 runs (119 to 120 atoms): 27 to 85 s each on one H200.", "a search for paths on the learned potential PET-MAD-S 1.6, 4 runs (119 atoms): 284 to 464 s each on 4 vCPUs (Intel Xeon).", "r²SCAN relaxations and elastic bands in our DFT code, for a hop into a vacancy, 4 runs (119 atoms): 22 to 27 s each on one H100.", "searches for lower electronic states, and single points in r²SCAN, PBEsol and RPBE, in our DFT code, 8 runs (119 to 120 atoms): 27 to 76 s each on one H100.", "r²SCAN relaxations in our DFT code, of a guest on the host's site, 4 runs (120 atoms): 117 to 159 s each on 8 vCPUs (AMD EPYC, AMD EPYC 9755).", "r²SCAN relaxation of an element's crystal in our DFT code, 2 runs (1 atoms): 8 to 11 s each on 8 vCPUs (AMD EPYC).", "PBEsol relaxation of an element's crystal in our DFT code, 2 runs (1 atoms): 7 to 8 s each on 8 vCPUs (AMD EPYC).", "RPBE relaxation of an element's crystal in our DFT code, 2 runs (1 atoms): 6 to 9 s each on 8 vCPUs (AMD EPYC)."]}